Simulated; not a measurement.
{"fragment": "SiHOCH(CH3)2", "formula": "SiC3H8O", "face": "C54-TiSi₂(111)", "about": "Part of a network of reactions for the thermal atomic layer deposition of TiSi2 on itself. The slab was cut from the crystal at rev-vdW-DF2's lattice (a = 4.805, b = 8.267, c = 8.541 Å), and is 6.9 Å thick, with its lowest 42% of atoms held and Si outermost. In rev-vdW-DF2 it had the lowest surface energy of 26 endings of 9 low-index faces that aren't polar, each in its smallest cell, at chemical potentials midway between those of the film's equilibria with its two neighbouring solids. In rev-vdW-DF2's tests of this slab with Cl, CO and an adatom, a finer k-mesh than the energies' moved an energy of adsorption by up to 0.01 eV (1.1%), a wider cell (where the site was the same) by 0.006 eV (0.5%), and more held layers by 0.04 eV (3.5%), where the percentages are of those energies' mean size. The film is taken to be this form of the crystal, though it may grow in another, or be amorphous.", "method": "Plane-wave PAW DFT. rev-vdW-DF2 made the structures and vibrations, from starts that learned potentials proposed, and r²SCAN+rVV10, optB88-vdW and RPBE are single points on those structures. optB88-vdW is close kin to rev-vdW-DF2, so their agreement shows little, and RPBE has no dispersion, so it binds large fragments too weakly. A star marks what is adsorbed. Each fragment is alone in its cell on a clean face, where a film that grows is crowded and rough. Energies are electronic, with no zero-point energy unless they say so. The slab is Ti24Si48, with its lowest 30 atoms held, in a cell of 1.36 nm² by 25 Å, with a dipole correction. Its k-mesh is 2×2 shifted for structures and 3×3 for energies, which are extrapolated from a Gaussian smearing of 0.2 eV. Each energy had a search for lower electronic states. rev-vdW-DF2's also tested for a magnet, and the other methods have spin only where it found one. Free molecules and solids were relaxed in rev-vdW-DF2 too, in cells and meshes of their own, and each method has one cutoff for them and the slab. Atoms count as bonded within 1.22 times the sum of their covalent radii plus 0.1 Å, and hollows of different stacking aren't told apart. Wavenumbers are with the slab held still, so by the reduced mass the stretch of a bond to one of its atoms is too low, by up to about half where that atom is much the lighter.", "search": "The learned potential PET-MAD relaxed 112 starts, which were made by docking it at random sites. It then tried 96 changes to the lowest. Another learned potential relaxed 144 more starts. DFT relaxed 5 of the proposed structures.", "known_errors": ["Against 9 binding energies of H, O and small molecules on Ru, Rh and Ir, derived from measurements, the mean absolute error was 0.33 eV (29% of the mean size) in rev-vdW-DF2, 0.49 (43%) in r²SCAN+rVV10, 0.33 (29%) in optB88-vdW and 0.29 (25%) in RPBE. In rev-vdW-DF2, all of them were too strong. RPBE's error is mostly that of NH₃ and two alkanes, which it binds too weakly or not at all. In rev-vdW-DF2, 7 differences between them of over 0.2 eV (0.61 on average) were 25% off, and 100% had the right sign. So rev-vdW-DF2 missed our pass mark (0.2 eV and 25%, with differences under 50% off and 85% right in sign). Trends between faces are barely tested. No measured case had a halogen, a precursor or a large ligand, or was on Mo or a compound.", "A random 75 early fragments were searched again, about three times as hard and from another seed. In rev-vdW-DF2 that found a state over 0.1 eV lower (3% of a mean formation energy) in 6 of them, by at most 0.8 eV. The larger ones among them had had about 50 to 65 starts on PET-MAD, where later ones have 112."], "first_starts_that_became_something_else_on_PET-MAD": {"CH3CH(CH3)O* + SiH*": 3, "CH3CH(CH3)O* + H* + Si*": 1}, "formation_energy_eV": {"reaction": "3 CH4(g) + H2O(g) + SiH4(g) → SiHOCH(CH3)2* + 5 H2(g)", "rev-vdW-DF2": 0.67, "r²SCAN+rVV10": 0.91, "optB88-vdW": 0.64, "RPBE": 2.01, "range": "1.37 eV, 130% of their mean size (0.27 eV without RPBE)", "signs": "agree"}, "in_rev-vdW-DF2": {"bonded": "Si to 2 Si and 1 Ti", "bonds_to_the_slab_Å": {"Si12–Si(s)": [2.5, 2.69], "Si12–Ti(s)": [2.54]}, "own_bonds_Å": {"C1–C5": 1.52, "C5–C7": 1.52, "C5–O11": 1.44, "O11–Si12": 1.65, "Si12–H13": 1.5}, "bader_charge_e": -0.04, "bader_charges_e": {"C1": 0.02, "C5": 0.48, "C7": 0.03, "O11": -1.34, "Si12": 1.39}, "work_function_eV": {"clean": 4.68, "with_it": 4.49}, "d_band_centre_of_the_bonded_atoms_when_clean_eV": 1.13, "largest_move_of_a_slab_atom_Å": 0.08, "wavenumbers_cm-1": "25 32 42 80 91 190 218 227 265 278 342 423 458 491 689 818 865 904 919 999 1091 1128 1158 1311 1316 1349 1366 1426 1429 1439 1452 2100 2861 2933 2948 3002 3013 3021 3022", "poses_and_their_eV_above_it_on_the_structures_mesh": [["Si to 2 Si and 1 Ti", 0.0], ["Si to 2 Si and 1 Ti", 0.05]], "structure_Å": "C1 0.00 0.00 3.24; H2 -0.51 0.96 3.40; H3 -0.47 -0.49 2.38; H4 -0.15 -0.63 4.13; C5 1.48 0.23 2.98; H6 1.60 0.84 2.06; C7 2.20 0.92 4.13; H8 1.75 1.91 4.31; H9 2.12 0.33 5.05; H10 3.26 1.06 3.89; O11 2.12 -1.05 2.77; Si12 2.35 -1.89 1.37; H13 2.72 -3.23 1.92; Ti(s) 2.13 -0.96 -0.98; Si(s) 4.05 -2.49 -0.64; Si(s) 0.43 -2.70 0.00"}, "run_times": ["a search for a fragment's poses with the learned potential PET-MAD (85 atoms): 535 s on 16 vCPUs (AMD EPYC).", "relaxations with a learned potential, and not DFT (85 atoms): 24 s on one shared H100.", "rev-vdW-DF2 relaxation of a slab, 6 runs (72 to 85 atoms): 25 to 1,628 s each on 16 vCPUs (AMD EPYC, Intel Xeon).", "rev-vdW-DF2 single point on a slab, with a search for lower electronic states, 3 runs (72 to 85 atoms): 14 to 488 s each on 16 vCPUs (AMD EPYC, Intel Xeon).", "r²SCAN+rVV10 single point on a slab, with a search for lower electronic states, 2 runs (72 to 85 atoms): 85 to 130 s each on 16 vCPUs (AMD EPYC).", "optB88-vdW single point on a slab, with a search for lower electronic states, 2 runs (72 to 85 atoms): 27 to 36 s each on 16 vCPUs (AMD EPYC).", "RPBE single point on a slab, with a search for lower electronic states, 2 runs (72 to 85 atoms): 19 to 50 s each on 16 vCPUs (AMD EPYC).", "rev-vdW-DF2 force constants of an adsorbate by finite differences in the DFT code, 3 runs (85 atoms): 324 to 350 s each on 16 vCPUs (AMD EPYC)."]}